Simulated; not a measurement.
{"formula": "MoB2O6", "space_group": "C2", "property": "band gap", "method": {"name": "HSE06, without phonons or spin–orbit coupling, but for the values that name the coupling", "program": "dft"}, "notes": ["HSE06's band edges were sought on its k-mesh, at points where the ground state's bands lie at or near their edges, and where its own levels pointed to a narrower gap. So a place that symmetry doesn't fix is usually taken from those bands, and is only rough.", "Coordinates of k are in the reciprocal axes of the conventional cell."], "structure": {"cell": {"a": 8.753, "b": 4.339, "c": 5.11, "beta": 91.14}, "sites": [["Mo", "2a", 0, 0, 0], ["B", "4c", 0.2426, 0.3461, 0.3737], ["O", "4c", 0.1006, 0.2436, 0.2196], ["O", "4c", 0.1281, 0.7688, 0.8231], ["O", "4c", 0.2368, 0.6698, 0.3992]], "relaxed_in": "r²SCAN", "starting_structure": "a calculated one from the Open Quantum Materials Database"}, "values": {"band_gap_eV": 4.19, "gap_type": "indirect", "valence_top_at": "near k = (0, 0.25, 0.5)", "conduction_bottom_at": "Γ", "least_direct_gap_eV": 4.3, "least_direct_gap_at": "zone-boundary point k = (0, 0, 0.5)", "band_gap_with_spin_orbit_eV": 4.18}, "ground_state": {"method": "r²SCAN", "program": "dft", "energy_above_hull_meV_per_atom": 71, "band_gap_eV": 3.12, "magnetic_order": "none"}, "notes_on_the_results": {"notes": ["The gap with spin–orbit coupling is HSE06's, less the 0.01 eV that the coupling takes from the gap in r²SCAN on this structure."], "on_the_method": {"known_error": "In our tests on 35 oxides of early transition metals to which it gave over 4 eV, HSE06's gap was always wider than the measured one, mostly an edge of absorption, by 1.0 eV on average."}}, "run_times": {"this_property": ["HSE06 single point with band energies (9 atoms, 75 k-points, bands at 7 k-points): 9 s on 16 vCPUs (AMD EPYC).", "r²SCAN+SOC single point with band energies (9 atoms, 120 k-points, with a search for the band edges over many further k-points): 15 s on 16 vCPUs (AMD EPYC).", "Together these used 6.4 vCPU-minutes.", "Of these, the runs added for a study of the band edges with spin–orbit coupling (methods run: r²SCAN+SOC) used 4.0 vCPU-minutes.", "A calculation may also rest on runs that weren't added for it."]}}